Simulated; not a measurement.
{"material": "GaSe on HfSSe", "family": "stacked monolayers of unlike semiconductors", "design": {"first": "HfSSe", "second": "GaSe"}, "what": "The band offsets of one monolayer on another. The barrier for an electron is the second sheet's conduction edge less the first's, and for a hole the first's valence edge less the second's. Where a sheet's two faces are of different elements, the one named last faces the other sheet. A polar sheet's free structure may be given either way up. No sheet's stability was tested. Structures are Cartesian, in Å.", "method": "Each free sheet is relaxed in r²SCAN+rVV10 within its structure type, after a rough relaxation in PBEsol. Its band edges against the vacuum are HSE06's, with r²SCAN's shift by spin–orbit coupling. A slightly strained common cell, relaxed in r²SCAN+rVV10, adds the dipole that joining makes. It stands for a twisted or incommensurate stack, on which the spacing and binding depend. The sheets' mixing of states and screening of each other are left out, as are excitons, and an alloy is one ordered cell. All is in VASP, without spin polarisation.", "check_against_measurements": {"summary": "No barrier for electrons was scored against a measurement in this family. Five between dichalcogenides of Mo, W or Pt were missed by 0.07 eV on average (Baranowski 2017, Li 2021, Catanzaro 2023, Zhao 2024, Zhang 2025). The one that was found for another sheet, from MoS₂ into BN, is converted from two measurements for holes that disagree (Xing 2020, Huberich 2026), and the calculation is 1.3 eV under their mean. The barrier for holes failed its check, mostly through doubtful measurements that it missed by up to 2.8 eV, as from WSe₂ into SnS₂ (Zribi 2019). It was 0.4 to 0.5 eV too small into BN from three dichalcogenides (Ulstrup 2019, Sushko 2020, Magorrian 2022), and 0.4 too large from MoSe₂ into PbI₂ (Xiao 2020). From WS₂ into GaS it is 0.97 eV, against 0.58 for stoichiometric GaS and 0.92 for a sulphur-poor film (Lu 2021). The least change below is a guess from those misses. No binding energy was checked.", "properties": {"barrier for electrons": {"bar": "unchecked", "least_change_taken_as_resolved": "0.6 eV"}}, "failed": {"barrier for holes": "an error in a change of 1.12 eV, against a bar of 0.35 and 1.07 for predicting no change, mostly through three doubtful measurements among nine"}}, "caution": "Some of these results are doubtful; see the notes after them.", "first": {"name": "HfSSe", "formula": "HfSeS", "structure_type": "octahedra, like CdI₂", "edges_against_the_facing_vacuum_eV": {"r2SCAN": {"valence": -6.143, "conduction": -4.984}, "HSE06": {"valence": -6.394, "conduction": -4.838}, "HSE06_with_spin_orbit_shift": {"valence": -6.246, "conduction": -4.835}}, "edges_in_this_cell's_zone": ["Γ", "M"], "gap_eV": 1.411, "least_direct_gap_eV": 2.289, "vacuum_rise_from_far_to_facing_side_eV": 0.069, "before_relaxing": {"symbols": ["S", "Hf", "Se"], "cell": [[3.6465, 0.0, 0.0], [-1.82325, 3.157962, 0.0], [0.0, 0.0, 17.129279]], "positions": [[-0.0, 2.105308, 7.0], [0.0, 0.0, 8.438812], [1.82325, 1.052654, 10.129279]]}, "relaxed": {"symbols": ["S", "Hf", "Se"], "cell": [[3.689182, 0.0, 0.0], [-1.844591, 3.194925, 0.0], [0.0, 0.0, 16.992775]], "positions": [[-0.0, 2.12995, 7.0], [-0.0, 0.0, 8.385896], [1.844591, 1.064975, 9.992775]]}}, "second": {"name": "GaSe", "formula": "GaSe", "structure_type": "like GaSe, with pairs of bonded cations", "edges_against_the_facing_vacuum_eV": {"r2SCAN": {"valence": -6.069, "conduction": -3.491}, "HSE06": {"valence": -6.356, "conduction": -3.353}, "HSE06_with_spin_orbit_shift": {"valence": -6.333, "conduction": -3.35}}, "edges_in_this_cell's_zone": ["0.28 Å⁻¹ from Γ", "Γ"], "gap_eV": 2.983, "least_direct_gap_eV": 3.05, "vacuum_rise_from_far_to_facing_side_eV": 0.0, "before_relaxing": {"symbols": ["Se", "Ga", "Ga", "Se"], "cell": [[3.7268, 0.0, 0.0], [-1.8634, 3.227503, 0.0], [0.0, 0.0, 18.655148]], "positions": [[0.0, 2.151669, 7.0], [0.0, 0.0, 8.107574], [0.0, 0.0, 10.547574], [0.0, 2.151669, 11.655148]]}, "relaxed": {"symbols": ["Se", "Ga", "Ga", "Se"], "cell": [[3.751026, 0.0, 0.0], [-1.875513, 3.248484, 0.0], [0.0, 0.0, 18.760122]], "positions": [[-0.0, 2.165656, 7.0], [-0.0, 0.0, 8.164081], [-0.0, 0.0, 10.596041], [-0.0, 2.165656, 11.760122]]}}, "alignment": "type I, with both carriers lowest in HfSSe", "barriers_from_first_into_second_eV": {"electron": 1.414, "hole": 0.158}, "stack": {"principal_strains": [[0.0084, 0.0084], [-0.0082, -0.0082]], "spacing_A": 3.527, "rigid_binding_meV_per_A2": 13.03, "rise_of_second_sheet_by_the_dipole_eV": -0.072, "before_relaxing": {"symbols": ["S", "Hf", "Se", "S", "Hf", "Se", "S", "Hf", "Se", "S", "Hf", "Se", "S", "Hf", "Se", "S", "Hf", "Se", "S", "Hf", "Se", "Se", "Ga", "Ga", "Se", "Se", "Ga", "Ga", "Se", "Se", "Ga", "Ga", "Se", "Se", "Ga", "Ga", "Se", "Se", "Ga", "Ga", "Se", "Se", "Ga", "Ga", "Se", "Se", "Ga", "Ga", "Se"], "cell": [[9.84281, 0.0, 0.0], [4.921405, 8.524124, 0.0], [0.0, 0.0, 25.028897]], "positions": [[9.84281, 5.682749, 7.0], [8.436694, 7.306392, 8.385896], [7.733636, 5.276838, 9.992775], [3.515289, 4.465017, 7.0], [11.951984, 6.08866, 8.385896], [11.248926, 4.059106, 9.992775], [7.030579, 3.247285, 7.0], [5.624463, 4.870928, 8.385896], [4.921405, 2.841375, 9.992775], [10.545868, 2.029553, 7.0], [9.139752, 3.653196, 8.385896], [8.436694, 1.623643, 9.992775], [4.218347, 0.811821, 7.0], [2.812231, 2.435464, 8.385896], [2.109174, 0.405911, 9.992775], [12.655042, 8.118213, 7.0], [6.327521, 1.217732, 8.385896], [10.545868, 7.712302, 9.992775], [6.327521, 6.900481, 7.0], [0.0, 0.0, 8.385896], [4.218347, 6.49457, 9.992775], [12.261984, 5.446838, 18.028897], [11.558926, 7.476392, 16.864816], [11.558926, 7.476392, 14.432856], [12.261984, 5.446838, 13.268775], [8.746694, 4.229106, 18.028897], [8.043637, 6.25866, 16.864816], [8.043637, 6.25866, 14.432856], [8.746694, 4.229106, 13.268775], [1.716116, 1.793643, 18.028897], [10.855868, 3.823196, 16.864816], [10.855868, 3.823196, 14.432856], [1.716116, 1.793643, 13.268775], [5.231405, 3.011375, 18.028897], [4.528347, 5.040928, 16.864816], [4.528347, 5.040928, 14.432856], [5.231405, 3.011375, 13.268775], [8.043636, 0.575911, 18.028897], [7.340579, 2.605464, 16.864816], [7.340579, 2.605464, 14.432856], [8.043636, 0.575911, 13.268775], [9.449752, 7.882302, 18.028897], [3.825289, 1.387732, 16.864816], [3.825289, 1.387732, 14.432856], [9.449752, 7.882302, 13.268775], [5.934463, 6.66457, 18.028897], [0.31, 0.17, 16.864816], [0.31, 0.17, 14.432856], [5.934463, 6.66457, 13.268775]]}, "relaxed": {"symbols": ["S", "Hf", "Se", "S", "Hf", "Se", "S", "Hf", "Se", "S", "Hf", "Se", "S", "Hf", "Se", "S", "Hf", "Se", "S", "Hf", "Se", "Se", "Ga", "Ga", "Se", "Se", "Ga", "Ga", "Se", "Se", "Ga", "Ga", "Se", "Se", "Ga", "Ga", "Se", "Se", "Ga", "Ga", "Se", "Se", "Ga", "Ga", "Se", "Se", "Ga", "Ga", "Se"], "cell": [[9.84281, 0.0, 0.0], [4.921405, 8.524124, 0.0], [0.0, 0.0, 25.271999]], "positions": [[9.842754, 5.68239, 7.002601], [8.436159, 7.306773, 8.370356], [7.731158, 5.279641, 9.965598], [3.513576, 4.46557, 7.000644], [11.952717, 6.08829, 8.36937], [11.24675, 4.056971, 9.968071], [7.030974, 3.24896, 7.000444], [5.624691, 4.872084, 8.37034], [4.918919, 2.83995, 9.949314], [10.545894, 2.029134, 7.00038], [9.139761, 3.653182, 8.36911], [8.438598, 1.628635, 9.96175], [4.218341, 0.809988, 7.000436], [2.810928, 2.435057, 8.369579], [2.110433, 0.401474, 9.966364], [12.656748, 8.117722, 7.0], [6.328166, 1.217122, 8.369654], [10.551255, 7.711317, 9.961207], [6.327081, 6.901082, 7.000063], [1.6e-05, -0.000453, 8.372133], [4.216061, 6.495199, 9.968327], [12.262179, 5.447278, 18.271999], [11.55791, 7.475133, 17.095546], [11.559386, 7.473635, 14.667981], [12.261778, 5.448381, 13.485398], [8.747581, 4.229452, 18.270798], [8.040463, 6.258156, 17.094826], [8.03728, 6.258789, 14.667276], [8.750298, 4.227539, 13.488478], [1.716082, 1.794187, 18.270038], [10.858088, 3.823787, 17.09507], [10.859003, 3.824495, 14.667407], [1.715733, 1.7986, 13.487279], [5.231194, 3.011228, 18.26866], [4.526524, 5.042674, 17.095967], [4.524706, 5.045154, 14.667288], [5.233763, 3.012202, 13.503166], [8.04446, 0.574712, 18.269664], [7.343154, 2.605715, 17.097299], [7.345462, 2.605844, 14.668548], [8.041405, 0.570174, 13.491495], [9.448683, 7.881616, 18.26993], [3.825389, 1.384895, 17.094754], [3.824181, 1.381959, 14.668918], [9.445044, 7.881647, 13.492148], [5.933744, 6.665671, 18.270558], [0.311661, 0.172276, 17.094087], [0.313168, 0.172771, 14.665786], [5.936244, 6.665408, 13.484387]]}}, "notes_on_the_results": {"warnings": ["One barrier is too near zero for this method to settle the type of alignment."]}, "run_times": ["r²SCAN+rVV10 relaxation of a free sheet in VASP, on 9×9 k-points, 2 runs (3 to 4 atoms): 320 to 1,118 s each on 16 vCPUs (AMD EPYC).", "r²SCAN and HSE06 bands of a free sheet in VASP, on 12×12 k-points, 2 runs (3 to 4 atoms): 145 to 232 s each on 16 vCPUs (AMD EPYC, Intel Xeon).", "r²SCAN bands of a free sheet with spin–orbit coupling in VASP, on 24×24 k-points, 2 runs (3 to 4 atoms): 278 to 318 s each on 16 vCPUs (AMD EPYC, Intel Xeon).", "r²SCAN+rVV10 search for the stack's spacing in VASP, on 3×3 k-points (49 atoms): 2,205 s on 16 vCPUs (Intel Xeon).", "r²SCAN+rVV10 relaxation of the stack in VASP, on 3×3 k-points (49 atoms): 2,239 s on 16 vCPUs (AMD EPYC).", "r²SCAN+rVV10 energy and dipole of the stack in VASP, on 3×3 k-points (49 atoms): 1,015 s on 16 vCPUs (AMD EPYC).", "r²SCAN+rVV10 energy and dipole of the stack's lower sheet in VASP, on 3×3 k-points (21 atoms): 923 s on 16 vCPUs (AMD EPYC).", "r²SCAN+rVV10 energy and dipole of the stack's upper sheet in VASP, on 3×3 k-points (28 atoms): 652 s on 16 vCPUs (AMD EPYC)."]}